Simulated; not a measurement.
{"formula": "Fe4Pd3Pt2", "space_group": "C2/m", "property": "plasma frequency and Fermi velocity", "method": {"name": "r²SCAN", "program": "The DFT code and BoltzTraP2 26.3.1", "known_error": "In our tests on 28 metals, its plasma frequencies missed the measured ones by 13% in the median and were mostly too high, most of all in the magnets Fe and FeSn, at 1.7 and 2.6 times the measured."}, "notes": ["BoltzTraP2 interpolated the bands from 1214 irreducible k-points. The sums over the Fermi surface are at 300 K, without spin–orbit coupling. The plasma frequency is Drude's, unscreened. All electrons are taken to have one mean free path λ, which isn't calculated. Correlations that make electrons heavier are left out.", "These are the figures of the magnetic order that is given, and can change much with that order.", "The remaining notes are on the crystal's structure and ground state.", "r²SCAN puts the magnetic metals Cr, Fe and Co too low in energy beside many of their compounds, so one that has been made can seem unstable, most of all where that element is among its competing phases.", "r²SCAN can give a metal moments that are too large, or that the real one lacks, and can choose the wrong order."], "structure": {"cell": {"a": 8.406, "b": 3.825, "c": 8.138, "beta": 106.21}, "sites": [["Fe", "4i", 0.0022, 0, 0.3314], ["Fe", "4i", 0.3323, 0, 0.1074], ["Pd", "2a", 0, 0, 0], ["Pd", "4i", 0.336, 0, 0.4382], ["Pt", "4i", 0.3321, 0, 0.7833]], "relaxed_in": "r²SCAN", "starting_structure": "a calculated one from the Alexandria database"}, "values": {"plasma_frequency_eV": 5.12, "rms_fermi_velocity_1e5_m_per_s": 4.54, "resistivity_times_mean_free_path_1e-16_ohm_m2": 11.9, "lowest_plasma_frequency_eV": 4.88, "highest_plasma_frequency_eV": 5.34, "resistivity_times_mean_free_path_along_best_axis_1e-16_ohm_m2": 11.1, "resistivity_times_mean_free_path_along_worst_axis_1e-16_ohm_m2": 13.6, "spin_polarisation_of_current_percent": 62}, "ground_state": {"method": "r²SCAN", "program": "dft", "energy_above_hull_meV_per_atom": 26, "magnetic_order": "ferromagnetic"}, "notes_on_the_results": {"notes": ["The plasma frequency is 5.34 eV at 3° from [10−1], 5.13 along [101] and 4.88 along b, with a root mean square of 5.12.", "The resistivity times λ is 11.1 × 10⁻¹⁶ Ω m² along b, 11.5 at 5° from c and 13.6 at 5° from the normal to the bc plane, with a harmonic mean of 11.9.", "The mean plasma frequency is 4.61 eV for the majority spin and 2.22 eV for the minority spin, which add in squares. In these sums the two spins have 0.11 and 0.57 states per eV and atom, with root-mean-square velocities of 10.4 and 2.15 × 10⁵ m/s. With one relaxation time, the current's spin polarisation is 62%, in favour of the majority spin."]}, "run_times": {"this_property": ["r²SCAN single point with band energies, 8 runs (9 atoms, 768 k-points, spin-polarised): from 33 s (bands at 164 k-points) to 57 s (bands at 405 k-points) on 16 vCPUs (AMD EPYC), summing to 6.0 min.", "BoltzTraP2, band interpolation and Boltzmann transport, 3 runs (9 atoms): from 43 s (12 bands, 164 irreducible k-points) to 55 s (13 bands, 518 irreducible k-points) on 4 vCPUs (AMD EPYC), summing to 2.5 min.", "Together these used 1.8 vCPU-hours."]}}